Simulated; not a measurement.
{"subject": "Diffusion of Ir along the Σ11 (113)[1-10] symmetric tilt boundary of Rh (fcc)", "series": ["Solutes and the host's own atoms diffusing along the Σ11 (113)[1-10] symmetric tilt boundary of Rh (fcc), in which the moving element changes", "Diffusion of Ir along grain boundaries of Rh (fcc), in which the boundary changes", "Diffusion of Ir along the Σ11 (113)[1-10] symmetric tilt boundary of metals, in which the host changes"], "method": "Plane-wave PAW r²SCAN, at a cutoff of 570 eV, with no spin–orbit coupling, zero-point energy, tunnelling or entropy. The periodic cell has 168 sites and one defect, 8.9 Å from its images. Its size is fixed, as are the atoms at its second boundary, 13.9 Å away. The perfect crystal's cell has 108 sites, and meshes that are about as dense. A learned potential proposed the defect's forms and the hops between them, some of several atoms at once, within about 4.5 Å of the boundary. An optimiser of ours then relaxed on r²SCAN's forces the forms that might be lowest, and the forms and saddles of the lowest routes, aiming at 0.03 eV/Å, on 5 k-points and with a Gaussian smearing of 0.25 eV. Those runs had no spin. It passed by those of the host's hops that the potential, corrected by the case's DFT results, put about 0.3 eV or more under their route's top. Hops in which atoms pass from site to site in a ring round the cell were left out. Each relaxed hop was traced from end to end, in steps that move no atom by more than about 1 Å, so a short one may have no points but its ends and its top. No frequencies were calculated. Each energy is a single point on 24 k-points, with a search for lower electronic states, extrapolated from a smearing of 0.15 eV. There the program solves a few k-points and interpolates to the rest, and the search's trials take a coarser mesh. The other methods are such single points on r²SCAN's deciding structures, on 24 k-points, scaled to their own volume of Rh: PBEsol (360 eV, lengths × 0.9943) and RPBE (360 eV, lengths × 1.0142). Lengths, charges and moments are r²SCAN's. A route is a chain of hops that carries Ir on without end, at least partly along the named direction, and its migration barrier is its highest point over that defect's lowest form. A guest and its vacancy or extra atom travel together, within about half the cell's width, so routes on which they part are left out. Each activation energy counts from the lowest state in its own cell, so where the boundary binds the mover it can have a higher one than the crystal and still carry more. An activation energy adds the cost of forming that defect from the lowest state of Ir in the same cell, with the host's atoms taken from or given to the perfect crystal.", "known_errors": "In random cases without a gap, a second search, twice as hard and on another potential, changed the easiest direction's value by 0.03 eV on average (2% of the mean value), and by over 0.1 eV in 4 of 32, and the other direction's by 0.02 eV on average (1% of the mean value), and by over 0.1 eV in 3 of 32. In tests, mostly of metals' grain boundaries, a new search in a cell of about twice the area changed the easiest direction's value by 0.15 eV on average (8% of the mean value), and by over 0.1 eV in 7 of 12, and the other direction's by 0.13 eV on average (6% of the mean value), and by over 0.1 eV in 3 of 11. One ordered boundary or interface at 0 K isn't a real one, which is more disordered and has many routes.", "lab_check": "This sort missed its lab check, of activation energies in metals. Differences between guests in one metal were off by 0.41 eV, or 148% of their measured size. Differences between metals' self-diffusion were off by 0.50 eV, or 54% of their measured size. Most guests' measurements are of the triple product, which includes segregation, and were compared with the route's top over the guest in the perfect crystal. The median of three of our higher-energy boundaries stood for a polycrystal. Each was taken in its easiest direction, though a real polycrystal needs the harder ones too.", "clean_boundary": {"method": "r²SCAN", "crystal": "fcc", "sigma": 11, "disorientation_deg": 50.48, "energy_J_m2": 0.515, "excess_volume_A": 0.12, "work_of_separation_J_m2": 4.86, "roomiest_hole_radius_A": 2.05, "roomiest_hole_radius_in_the_bulk_A": 1.9, "repeat_in_coincidence_cells": 1, "found_by": "A search of 3,020 trials on interatomic potentials, ranked by the learned PET-MAD, varied the grains' slide, the boundary's number of atoms and its repeat, at the crystal's composition. r²SCAN relaxed the lowest candidates, and this is the lowest of those that ended soundly, or the simplest that ties with it."}, "in_the_perfect_crystal": [{"defect": "Ir on a site", "searched": {"PET-MAD": {"starts": 5, "forms": 1}, "r²SCAN": {"forms": 1}}, "forms": [{"form": "A", "Ir": {"neighbours_A": {"Rh": [2.68, 2.68, 2.68, 2.68, 2.68, 2.68, 2.68, 2.68, 2.68, 2.68, 2.68, 2.68]}, "next_atom_beyond_those_A": 3.81, "Voronoi_volume_A3": 13.7, "from_the_nearest_Rh_site_A": 0.0, "Bader_charge_e": -0.15}, "over_the_lowest_form_eV": {"r²SCAN": 0.0}}], "lowest_form_over_the_lowest_state_of_Ir_here_eV": {"r²SCAN": 0.0, "PBEsol": 0.0, "RPBE": 0.0}}, {"defect": "Ir in place of Rh, with one Rh vacancy", "searched": {"PET-MAD": {"starts": 20, "forms": 5, "paths": 12}, "r²SCAN": {"forms": 5, "paths": 1}}, "forms": [{"form": "A", "Ir": {"neighbours_A": {"Rh": [2.67, 2.67, 2.67, 2.67, 2.68, 2.68, 2.68, 2.68, 2.7, 2.7, 2.7, 2.7]}, "next_atom_beyond_those_A": 3.8, "Voronoi_volume_A3": 13.7, "from_the_nearest_Rh_site_A": 0.02, "Bader_charge_e": -0.16}, "emptiest_Rh_site_before_it_was_emptied": {"neighbours_A": {"Rh": [2.69, 2.69, 2.69, 2.69, 2.69, 2.69, 2.69, 2.69, 2.69, 2.69, 2.69, 2.69]}, "next_atom_beyond_those_A": 3.8, "Voronoi_volume_A3": 13.7}, "nearest_atom_to_that_site_now_A": 2.64, "Ir_to_that_A": 3.78, "over_the_lowest_form_eV": {"r²SCAN": 0.0}}, {"form": "B", "Ir": {"neighbours_A": {"Rh": [2.68, 2.68, 2.68, 2.68, 2.68, 2.68, 2.69, 2.69, 2.69, 2.69, 2.69, 2.71]}, "next_atom_beyond_those_A": 3.8, "Voronoi_volume_A3": 13.7, "from_the_nearest_Rh_site_A": 0.01, "Bader_charge_e": -0.14}, "emptiest_Rh_site_before_it_was_emptied": {"neighbours_A": {"Rh": [2.69, 2.69, 2.69, 2.69, 2.69, 2.69, 2.69, 2.69, 2.69, 2.69, 2.69, 2.69]}, "next_atom_beyond_those_A": 3.8, "Voronoi_volume_A3": 13.7}, "nearest_atom_to_that_site_now_A": 2.64, "Ir_to_that_A": 5.36, "over_the_lowest_form_eV": {"r²SCAN": 0.03}}, {"form": "C", "Ir": {"neighbours_A": {"Rh": [2.64, 2.64, 2.64, 2.64, 2.67, 2.67, 2.69, 2.69, 2.69, 2.69, 2.7]}, "next_atom_beyond_those_A": 3.76, "Voronoi_volume_A3": 14.5, "from_the_nearest_Rh_site_A": 0.02, "Bader_charge_e": -0.14}, "emptiest_Rh_site_before_it_was_emptied": {"neighbours_A": {"Rh": [2.69, 2.69, 2.69, 2.69, 2.69, 2.69, 2.69, 2.69, 2.69, 2.69, 2.69, 2.69]}, "next_atom_beyond_those_A": 3.8, "Voronoi_volume_A3": 13.7}, "nearest_atom_to_that_site_now_A": 2.63, "Ir_to_that_A": 2.66, "over_the_lowest_form_eV": {"r²SCAN": 0.03}}, {"form": "D", "Ir": {"neighbours_A": {"Rh": [2.68, 2.68, 2.68, 2.68, 2.68, 2.68, 2.69, 2.69, 2.69, 2.69, 2.7, 2.7]}, "next_atom_beyond_those_A": 3.8, "Voronoi_volume_A3": 13.7, "from_the_nearest_Rh_site_A": 0.01, "Bader_charge_e": -0.16}, "emptiest_Rh_site_before_it_was_emptied": {"neighbours_A": {"Rh": [2.69, 2.69, 2.69, 2.69, 2.69, 2.69, 2.69, 2.69, 2.69, 2.69, 2.69, 2.69]}, "next_atom_beyond_those_A": 3.8, "Voronoi_volume_A3": 13.7}, "nearest_atom_to_that_site_now_A": 2.64, "Ir_to_that_A": 4.65, "over_the_lowest_form_eV": {"r²SCAN": 0.05}}], "lowest_form_over_the_lowest_state_of_Ir_here_eV": {"r²SCAN": 1.78, "PBEsol": 2.02, "RPBE": 1.67}, "main_hops": [{"hop": 1, "between_forms": ["C", "C"], "atoms_that_move_A": [["Ir", 2.64]], "Ir_at_the_top": {"neighbours_A": {"Rh": [2.46, 2.46, 2.46, 2.46, 2.87, 2.87, 2.87, 2.87]}, "next_atom_beyond_those_A": 3.54, "Voronoi_volume_A3": 17.1, "Bader_charge_e": -0.05}, "top_over_its_two_ends_eV": {"r²SCAN": [2.26, 2.26]}, "top_over_the_lowest_form_eV": {"r²SCAN": 2.29}}], "lowest_route_in_any_direction": {"hops_in_a_repeat": 4, "repeat_A": 2.69, "highest_hop": 1, "migration_barrier_eV": {"r²SCAN": 2.29, "PBEsol": 2.42, "RPBE": 2.12}}}, {"defect": "Ir as an interstitial, or on a site beside an interstitial Rh atom", "not_calculated": "The learned potential put this defect's forms, and any routes that it found, over 1 eV above another's."}], "at_the_boundary": [{"defect": "Ir on a site", "searched": {"PET-MAD": {"starts": 20, "forms": 4}, "r²SCAN": {"forms": 4}}, "forms": [{"form": "A", "Ir": {"height_A": 2.32, "neighbours_A": {"Rh": [2.64, 2.64, 2.65, 2.68, 2.68, 2.7, 2.7, 2.7, 2.71, 2.71, 2.71, 2.71]}, "next_atom_beyond_those_A": 3.79, "Voronoi_volume_A3": 13.7, "from_the_nearest_Rh_site_A": 0.01, "Bader_charge_e": -0.15}, "over_the_lowest_form_eV": {"r²SCAN": 0.0}}, {"form": "B", "Ir": {"height_A": 3.5, "neighbours_A": {"Rh": [2.65, 2.65, 2.67, 2.68, 2.68, 2.68, 2.68, 2.69, 2.69, 2.69, 2.69, 2.7]}, "next_atom_beyond_those_A": 3.8, "Voronoi_volume_A3": 13.6, "from_the_nearest_Rh_site_A": 0.01, "Bader_charge_e": -0.15}, "over_the_lowest_form_eV": {"r²SCAN": 0.02}}, {"form": "C", "Ir": {"height_A": 1.27, "neighbours_A": {"Rh": [2.53, 2.64, 2.64, 2.64, 2.64, 2.65, 2.68, 2.68, 2.73, 2.74, 2.74]}, "next_atom_beyond_those_A": 3.7, "Voronoi_volume_A3": 14.0, "from_the_nearest_Rh_site_A": 0.01, "Bader_charge_e": -0.13}, "over_the_lowest_form_eV": {"r²SCAN": 0.03}}], "lowest_form_over_the_lowest_state_of_Ir_here_eV": {"r²SCAN": 0.0, "PBEsol": 0.0, "RPBE": 0.0}}, {"defect": "Ir in place of Rh, with one Rh vacancy", "searched": {"PET-MAD": {"starts": 103, "forms": 74, "paths": 124}, "r²SCAN": {"forms": 26, "paths": 6, "further_tops_looked_at": 2}}, "forms": [{"form": "A", "Ir": {"height_A": 2.31, "neighbours_A": {"Rh": [2.63, 2.64, 2.66, 2.66, 2.68, 2.68, 2.69, 2.7, 2.71, 2.71, 2.71, 2.72]}, "next_atom_beyond_those_A": 3.79, "Voronoi_volume_A3": 13.7, "from_the_nearest_Rh_site_A": 0.03, "Bader_charge_e": -0.17}, "emptiest_Rh_site_before_it_was_emptied": {"height_A": 1.27, "neighbours_A": {"Rh": [2.53, 2.65, 2.65, 2.65, 2.65, 2.66, 2.69, 2.69, 2.74, 2.74, 2.74]}, "next_atom_beyond_those_A": 3.69, "Voronoi_volume_A3": 14.1}, "nearest_atom_to_that_site_now_A": 2.4, "Ir_to_that_A": 3.75, "over_the_lowest_form_eV": {"r²SCAN": 0.0}}, {"form": "B", "Ir": {"height_A": 1.25, "neighbours_A": {"Rh": [2.52, 2.63, 2.64, 2.64, 2.65, 2.65, 2.68, 2.69, 2.71, 2.72, 2.74]}, "next_atom_beyond_those_A": 3.69, "Voronoi_volume_A3": 13.9, "from_the_nearest_Rh_site_A": 0.02, "Bader_charge_e": -0.14}, "emptiest_Rh_site_before_it_was_emptied": {"height_A": 1.27, "neighbours_A": {"Rh": [2.53, 2.65, 2.65, 2.65, 2.65, 2.66, 2.69, 2.69, 2.74, 2.74, 2.74]}, "next_atom_beyond_those_A": 3.69, "Voronoi_volume_A3": 14.1}, "nearest_atom_to_that_site_now_A": 2.39, "Ir_to_that_A": 3.68, "over_the_lowest_form_eV": {"r²SCAN": 0.03}}, {"form": "C", "Ir": {"height_A": 2.31, "neighbours_A": {"Rh": [2.6, 2.64, 2.67, 2.67, 2.68, 2.68, 2.69, 2.7, 2.71, 2.71, 2.71]}, "next_atom_beyond_those_A": 3.77, "Voronoi_volume_A3": 14.6, "from_the_nearest_Rh_site_A": 0.02, "Bader_charge_e": -0.15}, "emptiest_Rh_site_before_it_was_emptied": {"height_A": 1.27, "neighbours_A": {"Rh": [2.53, 2.65, 2.65, 2.65, 2.65, 2.66, 2.69, 2.69, 2.74, 2.74, 2.74]}, "next_atom_beyond_those_A": 3.69, "Voronoi_volume_A3": 14.1}, "nearest_atom_to_that_site_now_A": 2.4, "Ir_to_that_A": 2.63, "over_the_lowest_form_eV": {"r²SCAN": 0.04}}, {"form": "D", "Ir": {"height_A": 1.27, "neighbours_A": {"Rh": [2.52, 2.6, 2.6, 2.63, 2.64, 2.65, 2.7, 2.7, 2.71, 2.76]}, "next_atom_beyond_those_A": 3.6, "Voronoi_volume_A3": 15.0, "from_the_nearest_Rh_site_A": 0.02, "Bader_charge_e": -0.12}, "emptiest_Rh_site_before_it_was_emptied": {"height_A": 1.27, "neighbours_A": {"Rh": [2.53, 2.65, 2.65, 2.65, 2.65, 2.66, 2.69, 2.69, 2.74, 2.74, 2.74]}, "next_atom_beyond_those_A": 3.69, "Voronoi_volume_A3": 14.1}, "nearest_atom_to_that_site_now_A": 2.4, "Ir_to_that_A": 2.67, "over_the_lowest_form_eV": {"r²SCAN": 0.07}}, {"form": "E", "Ir": {"height_A": 1.27, "neighbours_A": {"Rh": [2.52, 2.63, 2.63, 2.64, 2.66, 2.67, 2.69, 2.7, 2.74, 2.74, 2.74]}, "next_atom_beyond_those_A": 3.69, "Voronoi_volume_A3": 14.0, "from_the_nearest_Rh_site_A": 0.01, "Bader_charge_e": -0.14}, "emptiest_Rh_site_before_it_was_emptied": {"height_A": 1.27, "neighbours_A": {"Rh": [2.53, 2.65, 2.65, 2.65, 2.65, 2.66, 2.69, 2.69, 2.74, 2.74, 2.74]}, "next_atom_beyond_those_A": 3.69, "Voronoi_volume_A3": 14.1}, "nearest_atom_to_that_site_now_A": 2.39, "Ir_to_that_A": 4.65, "over_the_lowest_form_eV": {"r²SCAN": 0.09}}, {"form": "F", "Ir": {"height_A": 1.29, "neighbours_A": {"Rh": [2.53, 2.59, 2.6, 2.62, 2.62, 2.67, 2.68, 2.7, 2.75, 2.78]}, "next_atom_beyond_those_A": 3.68, "Voronoi_volume_A3": 14.9, "from_the_nearest_Rh_site_A": 0.05, "Bader_charge_e": -0.13}, "emptiest_Rh_site_before_it_was_emptied": {"height_A": 2.33, "neighbours_A": {"Rh": [2.65, 2.65, 2.66, 2.69, 2.69, 2.7, 2.7, 2.7, 2.71, 2.71, 2.72, 2.72]}, "next_atom_beyond_those_A": 3.78, "Voronoi_volume_A3": 13.8}, "nearest_atom_to_that_site_now_A": 2.56, "Ir_to_that_A": 2.6, "over_the_lowest_form_eV": {"r²SCAN": 0.34}}], "lowest_form_over_the_lowest_state_of_Ir_here_eV": {"r²SCAN": 1.51, "PBEsol": 1.73, "RPBE": 1.41}, "main_hops": [{"hop": 1, "between_forms": ["D", "D"], "atoms_that_move_A": [["Ir", 2.65]], "Ir_at_the_top": {"height_A": 1.03, "neighbours_A": {"Rh": [2.46, 2.51, 2.55, 2.55, 2.65, 2.66, 2.9, 2.95]}, "next_atom_beyond_those_A": 3.23, "Voronoi_volume_A3": 16.6, "Bader_charge_e": -0.08}, "top_over_its_two_ends_eV": {"r²SCAN": [1.0, 1.0]}, "top_over_the_lowest_form_eV": {"r²SCAN": 1.06}}, {"hop": 2, "between_forms": ["one that isn't listed", "one that isn't listed"], "atoms_that_move_A": [["Rh", 2.61]], "Rh_at_the_top": {"height_A": 2.27, "neighbours_A": {"Rh": [2.45, 2.49, 2.5, 2.51, 2.76, 2.95, 2.97], "Ir": [2.77]}, "next_atom_beyond_those_A": 3.44, "Voronoi_volume_A3": 17.1, "Bader_charge_e": 0.09}, "top_over_the_lowest_form_eV": {"r²SCAN": 2.04}}, {"hop": 3, "between_forms": ["C", "F"], "atoms_that_move_A": [["Ir", 2.58]], "Ir_at_the_top": {"height_A": 1.59, "neighbours_A": {"Rh": [2.43, 2.43, 2.49, 2.56, 2.71, 2.77]}, "next_atom_beyond_those_A": 3.1, "Voronoi_volume_A3": 17.0, "Bader_charge_e": -0.07}, "top_over_its_two_ends_eV": {"r²SCAN": [2.05, 1.75]}, "top_over_the_lowest_form_eV": {"r²SCAN": 2.09}}, {"hop": 4, "between_forms": ["one that isn't listed", "one that isn't listed"], "atoms_that_move_A": [["Ir", 2.59]], "Ir_at_the_top": {"height_A": 1.74, "neighbours_A": {"Rh": [2.48, 2.49, 2.5, 2.5]}, "next_atom_beyond_those_A": 2.84, "Voronoi_volume_A3": 16.8, "Bader_charge_e": -0.1}, "top_over_the_lowest_form_eV": {"r²SCAN": 2.1}}], "lowest_route_along_[1-10]": {"hops_in_a_repeat": 5, "repeat_A": {"[1-10]": 2.69, "[33-2]": 0.0}, "highest_hop": 1, "migration_barrier_eV": {"r²SCAN": 1.06, "PBEsol": 1.1, "RPBE": 0.99}}, "lowest_route_along_[33-2]": {"hops_in_a_repeat": 7, "repeat_A": {"[1-10]": 1.34, "[33-2]": 4.46}, "highest_hop": 4, "migration_barrier_eV": {"r²SCAN": 2.1, "PBEsol": 2.21, "RPBE": 1.94}}}, {"defect": "Ir as an interstitial, or on a site beside an interstitial Rh atom", "not_calculated": "The learned potential put this defect's forms, and any routes that it found, over 1 eV above another's."}], "result": {"in the perfect crystal": {"carried_in_r²SCAN_by": "Ir in place of Rh, with one Rh vacancy", "activation_energy_eV": {"r²SCAN": 4.07, "PBEsol": 4.44, "RPBE": 3.78}}, "along [1-10]": {"carried_in_r²SCAN_by": "Ir in place of Rh, with one Rh vacancy", "activation_energy_eV": {"r²SCAN": 2.58, "PBEsol": 2.82, "RPBE": 2.39}}, "along [33-2]": {"carried_in_r²SCAN_by": "Ir in place of Rh, with one Rh vacancy", "activation_energy_eV": {"r²SCAN": 3.62, "PBEsol": 3.93, "RPBE": 3.35}}, "segregation_energy_eV_negative_if_bound": {"r²SCAN": -0.01, "PBEsol": -0.01, "RPBE": -0.01}, "easiest_top_over_the_lowest_state_in_the_perfect_crystal_eV": {"r²SCAN": 2.57, "PBEsol": 2.81, "RPBE": 2.39}, "easiest_direction_less_the_perfect_crystal_eV": {"r²SCAN": -1.49, "PBEsol": -1.62, "RPBE": -1.39}, "agreement": "The methods agree on the sign. In r²SCAN, PBEsol and RPBE the activation energy is lower along the boundary. They span 0.23 eV, or 14% of the largest.", "with_the_segregation_energy_counted": {"about": "That difference plus the segregation energy is the change in the activation energy of the flux of Ir, while it's dilute and in equilibrium with the perfect crystal. A strongly bound one soon fills its sites, and then gains less.", "easiest_direction_less_the_perfect_crystal_eV": {"r²SCAN": -1.5, "PBEsol": -1.63, "RPBE": -1.4}, "agreement": "The methods agree on the sign. In r²SCAN, PBEsol and RPBE that flux has a lower activation energy along the boundary. They span 0.23 eV, or 14% of the largest."}, "log10_rates": {"about": "The common logarithm of (kT/h) exp(−E/kT), per second, with that activation energy as E. The prefactor is assumed, and entropies and correlation are left out, so it may be off by a few powers of ten.", "at_100_C": {"easiest direction": {"r²SCAN": -22.0, "PBEsol": -25.2, "RPBE": -19.4, "spread": 5.8}, "perfect crystal": {"r²SCAN": -42.1, "PBEsol": -47.1, "RPBE": -38.2, "spread": 8.9}}, "at_400_C": {"easiest direction": {"r²SCAN": -6.2, "PBEsol": -8.0, "RPBE": -4.7, "spread": 3.3}, "perfect crystal": {"r²SCAN": -17.3, "PBEsol": -20.1, "RPBE": -15.2, "spread": 4.9}}}}, "structures": {"of": "Ir in place of Rh, with one Rh vacancy, at the boundary, relaxed in r²SCAN", "cell_A": [[9.4061, 4.4566, 0.0], [0.0, 8.9132, 0.0], [0.0, 0.0, 27.7499]], "boundary_at_z_A": 13.87, "symbols": "Rh Rh Rh Rh Rh Rh Rh Rh Rh Rh Rh Rh Rh Rh Rh Rh Rh Rh Rh Rh Rh Rh Rh Rh Rh Rh Rh Rh Rh Rh Rh Rh Rh Rh Rh Rh Rh Rh Rh Rh Rh Rh Rh Rh Rh Rh Rh Rh Rh Rh Rh Rh Rh Rh Rh Rh Rh Rh Rh Rh Rh Rh Rh Rh Rh Rh Rh Rh Rh Rh Rh Rh Rh Rh Rh Rh Rh Rh Rh Rh Rh Rh Rh Rh Rh Rh Rh Rh Rh Rh Rh Rh Rh Rh Rh Rh Rh Rh Rh Rh Rh Rh Rh Rh Rh Rh Rh Rh Rh Rh Rh Rh Rh Rh Rh Rh Rh Rh Rh Rh Rh Rh Rh Rh Rh Rh Rh Rh Rh Rh Rh Rh Rh Rh Rh Rh Rh Rh Rh Rh Rh Rh Rh Rh Rh Rh Rh Rh Rh Rh Rh Rh Rh Rh Rh Rh Rh Rh Rh Rh Rh Rh Rh Rh Rh Rh Ir", "lowest_form_A": [[1.34, 3.24, 0.0], [2.69, 1.21, 1.27], [2.69, 1.21, 26.48], [2.69, 7.7, 0.0], [4.03, 5.67, 1.27], [4.03, 5.67, 26.48], [4.03, 12.15, 0.0], [5.38, 10.12, 1.27], [5.38, 10.12, 26.48], [5.38, 7.7, 0.0], [6.72, 5.67, 1.27], [6.72, 5.67, 26.48], [6.72, 12.15, 0.0], [8.06, 10.12, 1.27], [8.06, 10.12, 26.48], [8.06, 7.7, 0.0], [9.41, 5.67, 1.27], [9.41, 5.67, 26.48], [9.41, 12.15, 0.0], [10.75, 10.12, 1.27], [10.75, 10.12, 26.48], [2.69, 3.65, 2.33], [1.34, 1.63, 3.51], [1.34, 4.05, 4.65], [2.69, 2.03, 5.8], [1.35, 0.0, 6.94], [1.35, 2.44, 8.09], [2.69, 0.42, 9.24], [2.71, 2.84, 10.4], [1.38, 3.25, 12.6], [2.69, 1.24, 13.86], [1.34, 3.25, 15.13], [1.34, 0.81, 16.19], [2.7, 2.84, 17.35], [2.69, 0.41, 18.5], [1.35, 2.44, 19.64], [1.34, 0.0, 20.8], [2.69, 2.03, 21.95], [1.34, 4.05, 23.1], [1.34, 1.63, 24.24], [2.68, 3.65, 25.42], [4.03, 8.1, 2.33], [2.69, 6.08, 3.51], [2.69, 8.51, 4.65], [4.03, 6.48, 5.8], [2.69, 4.46, 6.95], [2.69, 6.89, 8.09], [4.03, 4.88, 9.26], [4.03, 7.29, 10.39], [2.7, 5.24, 11.57], [2.68, 7.71, 12.62], [4.03, 5.68, 13.87], [2.68, 7.7, 15.14], [2.7, 5.26, 16.18], [4.03, 7.29, 17.37], [4.03, 4.86, 18.51], [2.69, 6.89, 19.66], [2.69, 4.46, 20.8], [4.03, 6.48, 21.95], [2.69, 8.51, 23.1], [2.69, 6.08, 24.24], [4.03, 8.1, 25.42], [5.37, 12.56, 2.33], [4.03, 10.54, 3.51], [4.03, 12.96, 4.65], [5.37, 10.94, 5.8], [4.03, 8.92, 6.94], [4.03, 11.35, 8.1], [5.37, 9.33, 9.24], [5.34, 11.76, 10.4], [4.03, 9.76, 11.58], [5.36, 10.15, 13.86], [4.03, 12.17, 15.0], [4.03, 9.74, 16.16], [5.36, 11.75, 17.35], [5.37, 9.32, 18.51], [4.03, 11.35, 19.65], [4.03, 8.92, 20.8], [5.37, 10.94, 21.95], [4.03, 12.97, 23.1], [4.03, 10.54, 24.24], [5.37, 12.56, 25.42], [6.72, 8.11, 2.33], [5.37, 6.08, 3.51], [5.38, 8.51, 4.65], [6.72, 6.48, 5.8], [5.37, 4.46, 6.95], [5.38, 6.89, 8.09], [6.72, 4.86, 9.24], [6.71, 7.29, 10.38], [5.35, 5.24, 11.57], [5.38, 7.71, 12.61], [6.71, 5.66, 13.86], [5.38, 7.7, 15.13], [5.36, 5.26, 16.18], [6.72, 7.29, 17.38], [6.71, 4.86, 18.51], [5.37, 6.89, 19.66], [5.37, 4.46, 20.8], [6.72, 6.48, 21.95], [5.37, 8.51, 23.1], [5.37, 6.08, 24.24], [6.72, 8.1, 25.42], [8.06, 12.56, 2.33], [6.72, 10.54, 3.51], [6.72, 12.97, 4.65], [8.05, 10.94, 5.81], [6.71, 8.91, 6.94], [6.71, 11.35, 8.1], [8.05, 9.31, 9.24], [8.04, 11.74, 10.38], [6.7, 9.74, 11.56], [6.68, 12.16, 12.6], [8.05, 10.13, 13.87], [6.71, 12.16, 15.12], [6.71, 9.72, 16.19], [8.06, 11.75, 17.37], [8.06, 9.32, 18.51], [6.71, 11.35, 19.64], [6.72, 8.92, 20.8], [8.06, 10.94, 21.95], [6.72, 12.97, 23.1], [6.72, 10.54, 24.24], [8.06, 12.56, 25.42], [9.4, 8.11, 2.33], [8.06, 6.09, 3.51], [8.06, 8.51, 4.66], [9.41, 6.48, 5.81], [8.06, 4.46, 6.95], [8.06, 6.89, 8.1], [9.41, 4.86, 9.25], [9.42, 7.29, 10.38], [8.06, 5.27, 11.55], [8.06, 7.72, 12.61], [9.41, 5.67, 13.87], [8.06, 7.7, 15.14], [8.06, 5.27, 16.19], [9.41, 7.29, 17.37], [9.41, 4.86, 18.51], [8.06, 6.89, 19.66], [8.06, 4.46, 20.8], [9.41, 6.48, 21.95], [8.06, 8.51, 23.09], [8.06, 6.08, 24.24], [9.4, 8.1, 25.42], [10.75, 12.56, 2.33], [9.4, 10.54, 3.51], [9.4, 12.97, 4.66], [10.75, 10.94, 5.8], [9.4, 8.92, 6.95], [9.4, 11.34, 8.1], [10.75, 9.32, 9.24], [10.75, 11.75, 10.38], [9.41, 9.73, 11.55], [9.4, 12.17, 12.61], [10.75, 10.12, 13.86], [9.4, 12.16, 15.14], [9.4, 9.72, 16.19], [10.75, 11.74, 17.38], [10.75, 9.32, 18.51], [9.4, 11.34, 19.66], [9.4, 8.91, 20.8], [10.75, 10.94, 21.95], [9.4, 12.97, 23.1], [9.4, 10.54, 24.24], [10.75, 12.56, 25.42], [1.36, 0.83, 11.56]], "top_of_the_easiest_route_A": [[1.34, 3.24, 0.0], [2.69, 1.21, 1.27], [2.69, 1.21, 26.48], [2.69, 7.7, 0.0], [4.03, 5.67, 1.27], [4.03, 5.67, 26.48], [4.03, 12.15, 0.0], [5.38, 10.12, 1.27], [5.38, 10.12, 26.48], [5.38, 7.7, 0.0], [6.72, 5.67, 1.27], [6.72, 5.67, 26.48], [6.72, 12.15, 0.0], [8.06, 10.12, 1.27], [8.06, 10.12, 26.48], [8.06, 7.7, 0.0], [9.41, 5.67, 1.27], [9.41, 5.67, 26.48], [9.41, 12.15, 0.0], [10.75, 10.12, 1.27], [10.75, 10.12, 26.48], [2.68, 3.66, 2.33], [1.34, 1.64, 3.51], [1.33, 4.07, 4.65], [2.68, 2.05, 5.79], [1.33, 0.03, 6.94], [1.33, 2.47, 8.09], [2.67, 0.47, 9.24], [2.66, 2.9, 10.37], [1.34, 0.91, 11.59], [2.66, 1.1, 13.94], [1.38, 3.2, 14.95], [1.35, 0.77, 16.19], [2.71, 2.8, 17.34], [2.7, 0.37, 18.51], [1.36, 2.4, 19.64], [1.35, -0.02, 20.8], [2.69, 2.01, 21.95], [1.35, 4.04, 23.1], [1.35, 1.62, 24.24], [2.69, 3.64, 25.42], [4.03, 8.11, 2.33], [2.68, 6.1, 3.51], [2.68, 8.52, 4.65], [4.02, 6.5, 5.8], [2.68, 4.49, 6.94], [2.67, 6.93, 8.09], [4.03, 4.91, 9.23], [4.01, 7.35, 10.38], [2.65, 5.38, 11.44], [2.66, 7.75, 12.61], [4.03, 5.61, 13.84], [2.71, 7.62, 15.14], [2.7, 5.2, 16.19], [4.05, 7.24, 17.38], [4.04, 4.83, 18.51], [2.7, 6.86, 19.66], [2.7, 4.43, 20.8], [4.04, 6.46, 21.95], [2.69, 8.49, 23.1], [2.69, 6.07, 24.24], [4.03, 8.1, 25.42], [5.37, 12.57, 2.33], [4.03, 10.55, 3.51], [4.02, 12.98, 4.65], [5.36, 10.96, 5.8], [4.02, 8.95, 6.94], [4.02, 11.38, 8.09], [5.35, 9.36, 9.25], [5.34, 11.79, 10.39], [3.99, 9.87, 11.62], [5.4, 10.11, 13.89], [4.08, 12.09, 15.09], [4.05, 9.67, 16.21], [5.4, 11.71, 17.39], [5.39, 9.28, 18.51], [4.04, 11.32, 19.64], [4.04, 8.89, 20.8], [5.38, 10.92, 21.95], [4.04, 12.95, 23.1], [4.04, 10.53, 24.24], [5.38, 12.56, 25.42], [6.71, 8.11, 2.33], [5.37, 6.1, 3.51], [5.37, 8.52, 4.65], [6.71, 6.51, 5.8], [5.36, 4.49, 6.94], [5.36, 6.92, 8.09], [6.71, 4.88, 9.24], [6.7, 7.31, 10.38], [5.35, 5.26, 11.55], [5.35, 7.73, 12.61], [6.71, 5.65, 13.86], [5.39, 7.66, 15.14], [5.39, 5.23, 16.19], [6.74, 7.25, 17.36], [6.74, 4.83, 18.51], [5.39, 6.86, 19.66], [5.38, 4.43, 20.8], [6.73, 6.46, 21.95], [5.38, 8.49, 23.1], [5.38, 6.07, 24.24], [6.72, 8.1, 25.42], [8.06, 12.57, 2.33], [6.71, 10.56, 3.51], [6.71, 12.98, 4.65], [8.04, 10.96, 5.8], [6.7, 8.94, 6.94], [6.7, 11.38, 8.09], [8.03, 9.34, 9.24], [8.04, 11.77, 10.37], [6.69, 9.75, 11.56], [6.68, 12.18, 12.61], [8.07, 10.1, 13.86], [6.73, 12.12, 15.13], [6.74, 9.69, 16.2], [8.08, 11.71, 17.37], [8.09, 9.28, 18.51], [6.74, 11.31, 19.67], [6.73, 8.89, 20.8], [8.07, 10.92, 21.95], [6.72, 12.95, 23.1], [6.72, 10.53, 24.24], [8.06, 12.56, 25.42], [9.4, 8.11, 2.33], [8.06, 6.1, 3.51], [8.05, 8.53, 4.65], [9.4, 6.51, 5.79], [8.05, 4.49, 6.94], [8.05, 6.92, 8.09], [9.39, 4.91, 9.24], [9.41, 7.33, 10.39], [8.06, 5.3, 11.55], [8.07, 7.72, 12.6], [9.38, 5.66, 13.87], [8.08, 7.67, 15.12], [8.08, 5.23, 16.19], [9.44, 7.26, 17.34], [9.42, 4.83, 18.5], [8.08, 6.86, 19.65], [8.07, 4.43, 20.81], [9.42, 6.46, 21.95], [8.07, 8.49, 23.1], [8.06, 6.07, 24.24], [9.41, 8.1, 25.42], [10.74, 12.57, 2.33], [9.4, 10.55, 3.51], [9.4, 12.98, 4.65], [10.74, 10.96, 5.8], [9.39, 8.94, 6.94], [9.39, 11.38, 8.08], [10.71, 9.37, 9.23], [10.72, 11.82, 10.37], [9.39, 9.74, 11.54], [9.39, 12.19, 12.61], [10.76, 10.09, 13.83], [9.42, 12.11, 15.13], [9.44, 9.68, 16.17], [10.77, 11.7, 17.37], [10.76, 9.28, 18.5], [9.42, 11.32, 19.66], [9.42, 8.89, 20.8], [10.76, 10.92, 21.95], [9.41, 12.95, 23.1], [9.41, 10.53, 24.24], [10.75, 12.56, 25.42], [2.99, 3.38, 12.84]]}, "run_times": ["search for forms and paths on the learned potential PET-MAD, 13 runs (107 to 168 atoms): 2 to 3,048 s each on 8 vCPUs (AMD EPYC, Intel Xeon).", "search for forms and paths on the learned potential PET-MAD, 2 runs (167 to 169 atoms): 483 to 6,571 s each on 16 vCPUs (AMD EPYC, Intel Xeon).", "force constants on the learned potential PET-MAD, from which DFT's optimiser starts, 12 runs (167 to 168 atoms): 64 to 290 s each on 8 vCPUs (AMD EPYC, Intel Xeon).", "r²SCAN relaxations of forms, paths and saddles in the DFT code, 13 runs (167 to 168 atoms): 23 to 104 s each on one H100.", "r²SCAN single point, with a search for lower electronic states, in the DFT code, 20 runs (107 to 168 atoms): 43 to 110 s each on one H100.", "PBEsol stresses of the perfect crystal, for its lattice, in the DFT code (1 atoms): 6 s on 16 vCPUs (AMD EPYC).", "PBEsol single point, with a search for lower electronic states, in the DFT code, 8 runs (167 to 168 atoms): 30 to 41 s each on one H100.", "RPBE stresses of the perfect crystal, for its lattice, in the DFT code (1 atoms): 5 s on 16 vCPUs (AMD EPYC).", "RPBE single point, with a search for lower electronic states, in the DFT code, 7 runs (167 to 168 atoms): 34 to 52 s each on one H100.", "RPBE single point, with a search for lower electronic states, in the DFT code (168 atoms): 39 s on one H200.", "r²SCAN relaxations of forms, paths and saddles in the DFT code, 6 runs (107 to 108 atoms): 317 to 872 s each on 8 vCPUs (AMD EPYC 9755).", "PBEsol single point, with a search for lower electronic states, in the DFT code, 5 runs (107 to 108 atoms): 139 to 464 s each on 8 vCPUs (AMD EPYC, AMD EPYC 9755).", "RPBE single point, with a search for lower electronic states, in the DFT code, 5 runs (107 to 108 atoms): 259 to 530 s each on 8 vCPUs (AMD EPYC, AMD EPYC 9755).", "r²SCAN single point, with a search for lower electronic states, in the DFT code (108 atoms): 765 s on 16 vCPUs (Intel Xeon)."]}